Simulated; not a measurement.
{"material": "amorphous Sn₅₇Zn₂₀Ga₁₄Al₉ oxide", "nominal_atomic_percent": {"Al": 3.35, "Ga": 5.21, "O": 62.76, "Sn": 21.23, "Zn": 7.45}, "how_its_cells_were_made": "The learned potential PET-MAD-S 1.6 cooled 6 melts of about 99 atoms (starting temperature 3200 to 3600 K) at 71 to 80 K/ps, with its pressure corrected to DFT's, to 45% of their starting temperature, and then to 300 K in a few ps. VASP, in r²SCAN+rVV10 without spin, then relaxed each glass's atoms and volume at 0 K. Springs kept the hot anions from pairing. So fast a quench leaves more disorder than a real glass has, and the composition may really crystallise or unmix.", "cell": "Number 4 of 6. One cell's values scatter about the glass's.", "atoms_in_the_cell": {"Al": 3, "Ga": 5, "O": 64, "Sn": 22, "Zn": 8}, "structure": {"method": "A learned potential's quench, last relaxed in r²SCAN+rVV10 by our DFT code.", "cubic_cell_side_angstrom": 10.722, "positions_angstrom": {"Al": [[5.27, 2.7, 1.87], [9.25, 10.18, 9.45], [5.77, 5.27, 3.8]], "Ga": [[4.84, 5.28, 7.12], [9.19, 0.28, 4.09], [2.66, 2.47, 0.57], [10.52, 8.05, 8.03], [7.09, 7.46, 2.7]], "O": [[9.41, 4.28, 5.91], [1.63, 4.83, 6.82], [2.06, 3.26, 9.63], [9.65, 1.67, 5.51], [8.62, 7.11, 3.93], [6.2, 7.58, 8.93], [4.46, 6.18, 0.06], [9.18, 4.15, 3.07], [3.21, 0.74, 10.72], [8.76, 0.05, 2.24], [3.74, 4.78, 8.64], [10.69, 1.41, 3.24], [7.73, 0.17, 10.35], [8.35, 5.87, 7.65], [1.47, 10.4, 2.15], [6.19, 10.63, 7.88], [6.71, 5.26, 5.53], [0.84, 2.26, 0.87], [5.74, 7.05, 4.1], [3.6, 1.47, 7.79], [7.47, 0.25, 4.82], [4.42, 6.98, 6.78], [5.16, 9.81, 0.22], [4.01, 9.47, 8.43], [1.67, 6.02, 0.63], [3.74, 10.28, 3.13], [9.2, 0.16, 7.69], [10.21, 9.78, 5.05], [2.07, 8.69, 10.69], [5.63, 2.18, 9.61], [10.09, 9.37, 0.27], [5.57, 3.45, 3.49], [4.09, 1.57, 4.74], [6.65, 3.35, 0.85], [0.69, 9.67, 7.96], [6.14, 4.51, 8.15], [1.88, 0.0, 5.47], [4.19, 3.56, 0.7], [6.69, 2.43, 6.01], [8.17, 2.47, 8.21], [3.9, 5.29, 3.47], [10.17, 4.38, 8.99], [7.33, 8.08, 0.78], [0.74, 4.98, 4.15], [8.77, 8.69, 8.63], [6.0, 1.13, 2.13], [3.18, 2.31, 2.46], [1.73, 2.66, 4.76], [9.54, 6.16, 1.3], [9.11, 3.01, 0.27], [3.9, 7.97, 2.04], [2.55, 7.87, 4.75], [6.37, 9.15, 2.98], [0.82, 2.08, 7.65], [7.36, 5.37, 10.33], [10.21, 0.86, 9.99], [1.66, 7.14, 8.16], [10.21, 7.09, 6.4], [10.19, 6.95, 9.58], [4.75, 9.55, 5.68], [3.97, 3.95, 6.17], [0.46, 7.76, 2.66], [6.86, 5.62, 2.39], [7.25, 8.51, 6.31]], "Sn": [[4.38, 8.51, 3.99], [4.66, 0.48, 9.24], [7.6, 3.94, 6.91], [7.56, 2.15, 10.08], [10.54, 0.5, 1.29], [2.26, 0.9, 3.68], [2.61, 3.22, 7.65], [0.12, 2.7, 9.66], [5.34, 4.53, 10.05], [8.08, 6.88, 5.85], [10.2, 6.08, 3.18], [0.38, 7.61, 0.59], [3.53, 3.5, 4.26], [10.5, 5.27, 7.31], [0.21, 0.4, 6.6], [5.55, 8.65, 7.32], [7.59, 0.82, 6.76], [8.24, 4.58, 1.3], [10.48, 3.19, 4.38], [3.25, 9.74, 1.22], [8.06, 7.07, 9.57], [6.92, 10.19, 1.4]], "Zn": [[5.39, 7.83, 0.01], [3.27, 6.12, 1.77], [2.5, 5.95, 9.62], [3.72, 0.35, 6.23], [2.27, 8.93, 8.79], [2.46, 6.84, 6.36], [5.99, 1.39, 4.22], [0.95, 8.79, 4.32]]}}, "density": {"method": "The volume that VASP's r²SCAN+rVV10 gave after the learned potential's quench.", "known_error": "It was 4% from the measured density (root mean square) in 45 oxide glasses and dense films.", "g_per_cm3": 6.18}, "thermal_conductivity": {"method": "Calculated by the harmonic theory of Allen and Feldman, in r²SCAN+rVV10 without spin, by our plane-wave PAW DFT code. That relaxed the cell's atoms again at its volume, to 0.003 eV/Å, and found its force constants by perturbation theory, at 500 eV and Γ. They were interpolated to 4×4×4 wavevectors, with the long-ranged forces of the Born charges. A mode's diffusivity sums its couplings to the others by the heat flux, and we gave that sum's delta function a Gaussian's standard deviation of 1.1 meV, which is four spacings of the lower half of the modes. The modes have Bose–Einstein statistics, and the structure is frozen at every temperature. Anharmonicity, the long free paths of sound waves, any electrons' heat and a film's interfaces are left out.", "known_error": "It usually reads low, and it failed its check on films. For about 55 bulk oxide glasses at room temperature, it gave a median 0.8 of the measured value, and 0.65 to 1.1 for eight in ten. About a quarter of those were measured as diffusivities, which we multiplied by our own heat capacities. For 19 oxide and nitride films the median was 0.8 too, but that range was 0.5 to 1.6, and it predicted the changes between one laboratory's films no better than assuming none. In–Zn and In–Ga–Zn oxides read 0.45 to 0.75, and no oxide of Hf or Zr could be checked. Other temperatures are nearly unchecked, and the cold values can be much lower still, as Si₃N₄'s was at 100 K.", "at_300_k_w_per_m_k": 0.826, "along_x_y_and_z_at_300_k_w_per_m_k": [0.82, 0.797, 0.86], "by_temperature_w_per_m_k": {"100 K": 0.439, "150 K": 0.589, "200 K": 0.696, "250 K": 0.772, "300 K": 0.826, "400 K": 0.892, "500 K": 0.929, "600 K": 0.951}}, "dielectric_response": {"method": "Perturbation theory in r²SCAN+rVV10 by our DFT code, on a shifted 2×2×2 mesh, with the ions' part from the harmonic modes at Γ. One soft mode can dominate that part in a cell.", "known_error": "These weren't themselves checked against measurements. In 356 oxide cells both constants were a median 2% above those of a method in VASP, whose static constant erred by about 25% against measured oxides. That one was 1.6 to 1.8 times too high for five of nine films with much La or Zr, and only 0.4 to 0.6 of the four highest measured constants, those of Nb₂O₅, SrTa₂O₆, LaLuO₃ and a bismuth borate.", "electronic_dielectric_constant": 4.15, "static_dielectric_constant": 15.0, "mean_born_charges_e": {"Al": 3.03, "Ga": 2.97, "O": -2.05, "Sn": 4.09, "Zn": 2.19}}, "run_times": ["r²SCAN+rVV10 relaxation, perturbation theory with a field and Allen–Feldman sums in our DFT code (102 atoms): 838 s on 16 vCPUs (AMD EPYC)."]}